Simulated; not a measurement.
{"formula": "BaLa2ZnO5", "space_group": "I4/mcm", "property": "Bader charges", "method": {"name": "r²SCAN, with Bader's analysis of the density", "program": "our DFT code", "known_error": "In our tests on over 100 crystals, our DFT code's and VASP's mean charges of an element differed by 0.01 e in the median, and by about 0.3 e at most, in perchlorates, where our DFT code's match a calculation with all the electrons."}, "notes": ["A Bader charge is not an oxidation state: in a salt it's usually smaller, and in an alloy it also counts how the atoms share the space.", "Our own script averages the atoms' charges, and gives any maximum of the density on a bond between two like atoms of a non-metal or metalloid to those atoms.", "The remaining notes are on the crystal's structure and ground state.", "The gap in r²SCAN is typically 20 to 30% too narrow, by our tests."], "values": {"mean_charges_e": {"Ba": 1.56, "La": 2.07, "Zn": 1.2, "O": -1.38}, "mean_basin_volumes_Å3": {"Ba": 23.1, "La": 17.6, "Zn": 10.7, "O": 13.8}}, "structure": {"cell": {"a": 6.905, "c": 11.587}, "sites": [["Ba", "4a", 0, 0, 0.25], ["La", "8h", 0.1748, 0.6748, 0], ["Zn", "4b", 0, 0.5, 0.25], ["O", "4c", 0, 0, 0], ["O", "16l", 0.1453, 0.6453, 0.3661]], "relaxed_in": "r²SCAN", "starting_structure": "a measured one from the Crystallography Open Database"}, "ground_state": {"method": "r²SCAN", "program": "our DFT code", "energy_above_hull_meV_per_atom": 0, "magnetic_order": "none"}, "run_times": {"this_property": ["Our DFT code, r²SCAN single point with Bader charges (18 atoms, 128 k-points): 18 s on 4 vCPUs (AMD EPYC)."]}}